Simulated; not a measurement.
{"title": "Selective deposition: a molecule's loss from a full layer of SiMe₂(NMe₂)₂ [bis(dimethylamino)dimethylsilane] on bare TiN(100), by H₂ [hydrogen]", "notation": "A star marks what is bound to the surface. Where an atom or a bond is called the face's, it may be the layer's.", "scope": "Only a few sorts of loss were searched, and “the by-product” is whatever leaves the layer. The co-reactant has to react within the layer. Any that splits elsewhere on the metal and diffuses in is left out. No other isomer of what leaves was searched.", "series": [{"series": "Selective deposition: a molecule's loss from a layer of SiMe₂(NMe₂)₂ [bis(dimethylamino)dimethylsilane] on each surface, by H₂ [hydrogen]", "what_changes": "the surface"}, {"series": "Selective deposition: a molecule's loss from a layer of each inhibitor on bare TiN(100), by H₂ [hydrogen]", "what_changes": "the inhibitor"}, {"series": "Selective deposition: a molecule's loss from a layer of SiMe₂(NMe₂)₂ [bis(dimethylamino)dimethylsilane] on bare TiN(100), by each co-reactant", "what_changes": "the co-reactant"}], "method": {"slab": "The slab was cut from the bulk crystal, with 4 atomic layers. The lowest 2 are held at the bulk's places. Its pattern was then repeated in a wider cell. It carries a layer of SiC₄H₁₂N and C₂H₆N from SiMe₂(NMe₂)₂, held by Si–N and N–Ti bonds (SiMe₂(NMe₂)₂ → SiC₄H₁₂N* + C₂H₆N*), with 2 in the cell, or 1.1 per nm². Learned potentials proposed that packing, and it's full by our own criterion. For each sort of loss up to three molecules were tried, from the half that the potential finds better held (or the nearest pairs, for a disulfide), and the easiest is given. A weaker one may go sooner, and the last ones later. For this record DFT relaxed all but the 80 held atoms of the slab's 214 (Ti₈₀Si₂C₁₂H₃₆N₈₄), in a periodic cell of 13.36 by 13.36 Å at 90° (1.78 nm²) that is 25 Å high.", "dft": "Plane-wave PAW DFT, with a cutoff of 510 eV (around which the plane waves fade out), a 2×2 mesh of k-points shifted from Γ by 0.5 and 0.5 of a step, Gaussian smearing of 0.2 eV and a dipole correction. Each gas is one molecule in a box, at the same cutoff. Structures were converged on r²SCAN+rVV10's own forces, to 0.03 eV/Å unless a doubt says otherwise, by our optimiser, in which a learned potential only chooses the next point. Each energy is then a single point with a search for lower electronic states, magnetic ones included. The values in optB88-vdW, rev-vdW-DF2 and RPBE are such single points on r²SCAN+rVV10's structures, and not those methods' own minima or saddles. RPBE has no dispersion term, so can put a state that dispersion binds, as it does a large adsorbed molecule, far too high.", "search_for_poses": "The bound state is the lowest unreacted one that the searches for reactions met, so only places near the reacting sites were tried.", "search_for_reactions": "The sorts of reaction were chosen by rule, from the molecule's groups and the face's sites. Each was searched with the potential PET-MAD (PET-MAD-S 1.6, learned from r²SCAN without spin), with D3(BJ) added, from many docked starts at a few sites of each kind, by climbing from half-made bonds and by driving them. DFT followed the likeliest paths of the likeliest sorts, going by their tops and by how firmly their products are held. A product is its own path's, and a lower one may lie at another site. A saddle has a negative curvature in DFT, and was followed down on both sides. No barrier was searched for between the gas, the bound state and a path's own start. A lower path, or another reaction altogether, may exist.", "warnings": "The optimiser's points go through the program's interface for dynamics, which can warn of a trajectory's energy whenever the search jumps to an unrelated structure. A real change of electronic state at a given structure shows against its single point, and is then listed as a doubt.", "states": "All of these are r²SCAN+rVV10's, unless a key names another method. An atom's number is its place in the cell, and a bonded neighbour is any atom within about 1.3 times the sum of the covalent radii, which at a saddle can be a mere contact. Energies count from the surface before the step, with any arriving gas far away. An imaginary wavenumber is from DFT's curvature along a direction that the optimiser's model gave, so its size is a lower limit. Where a molecule has no bound empty level, its LUMO is a state of its box. A d band's centre is taken from 10 eV below the Fermi level to 5 eV above. The dipole is the whole cell's, and is positive where its positive end is on top. Lists of vibrations hold the other atoms still, and so can give a smaller imaginary one. Positions are those of the molecule and the atoms that hold it, with the vacuum along +z."}, "known_errors": ["This method's transition states missed our check against measurements: r²SCAN+rVV10 put 18 of 19, mostly of small molecules on silicon and metals, lower against the gas than experiments do, and was off by 0.38 eV on average (76% of their mean size, or 3.7 decades in a rate at 250 °C), and rev-vdW-DF2 by 0.30 eV (59%). A second check judged r²SCAN+rVV10's mean errors by pass marks that we fixed beforehand. Its measurements are mostly of small molecules, and its desorptions mostly of weakly bound ones, near 200 K. The 55 free-energy barriers to desorption from metals were 22% off, mostly too high, which passes, but is no better than guessing one value for all (rev-vdW-DF2 was 30% off, mostly too low, and misses). Without Au and Ag r²SCAN+rVV10's error is 32%, which would miss. The 31 on bare oxides and graphite were 18% off, which passes (rev-vdW-DF2 was 29% off, and misses). The 20 prefactors of desorption were 1.5 decades off, mostly too high, which only just passes, but is no better than guessing one value for all. The 16 free-energy barriers to a first reaction on metals were 26% off, mostly too low, which misses (rev-vdW-DF2 was 26% off, mostly too low, and misses). The 14 free-energy barriers to a layer's decomposition on metals were 51% off, mostly too high, which misses, and is no better than guessing one value for all (rev-vdW-DF2 was 50% off, and misses). The worst was four times too high, in a perfect layer that left its fragments no free site, and 3 more layers gave no value. The 10 chances that a precursor reacts at a collision were 4.2 decades off, too high in 8, which misses, and is no better than guessing one value for all (rev-vdW-DF2 was 4.0 decades off, too high in 8, and misses). About half of those references are our estimates from the dose that saturates a face, whereas the calculation is for its best site. The 12 chances that H₂ or CH₄ reacts at a collision with a metal were 1.6 decades off, too high in 12, which passes (rev-vdW-DF2 was 1.0 decades off, too high in 10, and passes). The 43 full layers' densities were 27% off, which misses. On metals the outcome was right for 42 of 43 molecules that react on heating, and 18 of 27 that leave whole, which misses. Another 5 of its slowest cases hadn't ended. No rate was checked for a precursor of Mo, Ru or Hf, on a native oxide, or for any precursor on a layer.", "Outside the rates, energies are electronic ones, extrapolated to no smearing, with no zero-point, thermal or entropy terms and no spin–orbit coupling. They hold for this slab and coverage, and the slab's size wasn't varied for this case.", "The layer is one small, perfect patch, and its neighbours' rearranging adds noise to every energy. A molecule beside a gap, a step or an earlier loss may go much sooner. One that has made further bonds to the face or to its neighbours, which this layer leaves out, may go much later.", "These are calculated steps on ideal slabs, and no forecast of whether or where a film grows, even where the methods agree. A rule that we built on such steps called 22 of 50 published cases of selective deposition rightly (44%), where always saying “no selectivity” gets 25."], "binding": {"value": {"quantity": "adsorption energy, which is negative where it binds. With its sign turned it's the barrier to desorption, if none lies in the way of adsorption", "eV": {"r²SCAN+rVV10": -0.07, "optB88-vdW": -0.02, "rev-vdW-DF2": -0.02, "RPBE": 0.33}, "agreement": "The slab's 3 methods with dispersion agree on the sign, and span 0.05 eV, about a value near zero. RPBE, without dispersion, has the opposite sign to r²SCAN+rVV10."}, "held_by": "no bond or hydrogen bond, going by distances", "shortest_distances_Å": {"its H to the face's Ti": 2.21}, "its_most_stretched_bond": "H–H, by 4%", "states": {"the surface alone": {"bonded_neighbours_Å": {"Ti122": "N102 1.99, N151 2.03, N152 2.12, N157 2.12, N143 2.23"}, "bader_charges_e": {"Ti122": 1.81}, "work_function_eV": 2.37, "d_band_centres_from_the_fermi_level_eV": {"Ti122": 0.59}, "dipole_e_Å": 0.15}, "the free molecule": {"bonded_neighbours_Å": {"H215": "H216 0.74", "H216": "H215 0.74"}, "bader_charges_e": {"H215": 0.0, "H216": 0.0}, "homo_lumo_gap_eV": {"r²SCAN+rVV10": 10.91}}, "the bound molecule": {"bonded_neighbours_Å": {"Ti122": "N151 2.03, N102 2.04, N152 2.12, N157 2.13, N143 2.26", "H215": "H216 0.77", "H216": "H215 0.77"}, "bader_charges_e": {"Ti122": 1.82, "H215": 0.1, "H216": -0.14, "sum over the atoms from the gas": -0.04}, "work_function_eV": 2.37, "dipole_e_Å": 0.15}}, "vibrations": {"method": "r²SCAN+rVV10, harmonic, with imaginary wavenumbers written as negative", "moving_atoms": "H2N", "zero_point_energy_less_the_reactants_eV": 0.14, "wavenumbers_per_cm": [3868, 957, 931, 883, 648, 558, 460, 394, 343]}, "positions_Å": "N102 2.68 1.33 10.24; Ti122 2.58 1.37 12.27; N143 4.68 0.67 12.74; N151 0.65 2.02 12.34; N152 3.34 3.34 12.39; N157 2.02 -0.68 12.35; H215 1.79 1.12 14.40; H216 2.35 1.65 14.45"}, "reactions": [{"sort": "the group's removal with the co-reactant", "equation": "C₄H₁₂NSi* + H₂ → C₄H₁₃NSi + H*", "reacting_bonds": {"where_the_path's_search_began": "with its hydrogen going to an N atom bonded to one Si and five Ti, for the first molecule that was tried", "bonds_to_form": ["Si161–H215", "H216–N143"], "bonds_to_break": ["H215–H216", "Si161–N143"], "bonds_free_to_break_or_stay": ["N171–Ti126"]}, "outcome": "One saddle was found on the path.", "doubts": ["Some of these results are doubtful; see the notes after them."], "values": [{"quantity": "barrier, from the bound molecule to the highest saddle", "eV": {"r²SCAN+rVV10": 2.37, "optB88-vdW": 2.25, "rev-vdW-DF2": 2.24, "RPBE": 1.66}, "agreement": "The slab's 3 methods with dispersion span 0.13 eV, or 5% of r²SCAN+rVV10's value."}, {"quantity": "energy of the highest saddle, from the reactants apart", "eV": {"r²SCAN+rVV10": 2.3, "optB88-vdW": 2.23, "rev-vdW-DF2": 2.22, "RPBE": 2.0}, "agreement": "The slab's 3 methods with dispersion agree on the sign, and span 0.08 eV, or 3% of r²SCAN+rVV10's value. RPBE, without dispersion, has the same sign as r²SCAN+rVV10."}, {"quantity": "reaction energy with all the products on the surface, from the reactants apart", "eV": {"r²SCAN+rVV10": 0.83, "optB88-vdW": 0.82, "rev-vdW-DF2": 0.83, "RPBE": 0.78}, "agreement": "The slab's 3 methods with dispersion agree on the sign, and span 0.01 eV, or 1% of r²SCAN+rVV10's value. RPBE, without dispersion, has the same sign as r²SCAN+rVV10."}, {"quantity": "reaction energy with the by-product in the gas, from the reactants apart", "eV": {"r²SCAN+rVV10": 2.09, "optB88-vdW": 2.05, "rev-vdW-DF2": 1.86, "RPBE": -0.08}, "agreement": "The slab's 3 methods with dispersion agree on the sign, and span 0.23 eV, or 11% of r²SCAN+rVV10's value. RPBE, without dispersion, has the opposite sign to r²SCAN+rVV10."}, {"quantity": "desorption energy of the by-product, which includes the surface's relaxation afterwards, with no barrier searched for", "eV": {"r²SCAN+rVV10": 1.26, "optB88-vdW": 1.23, "rev-vdW-DF2": 1.03, "RPBE": -0.86}, "agreement": "The slab's 3 methods with dispersion agree on the sign, and span 0.23 eV, or 18% of r²SCAN+rVV10's value. RPBE, without dispersion, has the opposite sign to r²SCAN+rVV10."}], "notes": ["optB88-vdW's values are less sure, since the program warned of the saddle and the path's end (density in vacuum).", "rev-vdW-DF2's values are less sure, since the program warned of the saddle and the path's end (density in vacuum).", "RPBE's values are less sure, since the program warned of the saddle and the path's end (density in vacuum)."], "states": [{"state": "the path's start", "is": "a minimum", "energy_eV": -0.07, "lengths_Å": {"Si161–H215": 3.27, "H216–N143": 3.05, "H215–H216": 0.77, "Si161–N143": 1.74, "N171–Ti126": 2.33}, "bonded_neighbours_Å": {"Ti126": "N149 2.01, N106 2.07, N144 2.10, N148 2.13, N143 2.29, N171 2.33", "N143": "Si161 1.74, Ti138 2.26, Ti125 2.26, Ti122 2.26, Ti126 2.29, Ti86 2.53", "Si161": "N143 1.74, N171 1.80, C166 1.87, C162 1.88", "N171": "C170 1.47, C172 1.47, Si161 1.80, Ti126 2.33", "H215": "H216 0.77", "H216": "H215 0.77"}, "bader_charges_e": {"Ti126": 1.86, "N143": -2.14, "Si161": 3.04, "N171": -1.49, "H215": 0.1, "H216": -0.14, "sum over the atoms from the gas": -0.04}, "work_function_eV": 2.37, "dipole_e_Å": 0.15}, {"state": "the saddle", "is": "a saddle", "energy_eV": 2.3, "lengths_Å": {"Si161–H215": 1.56, "H216–N143": 1.03, "H215–H216": 1.8, "Si161–N143": 1.99, "N171–Ti126": 2.26}, "angles_deg": {"H216–H215–Si161": 82, "N143–Si161–H215": 81, "H215–H216–N143": 107, "Si161–N143–H216": 88}, "imaginary_wavenumber_per_cm": 119, "bonded_neighbours_Å": {"Ti126": "N149 2.04, N144 2.10, N148 2.13, N106 2.15, N143 2.22, N171 2.26", "N143": "H216 1.03, Si161 1.99, Ti126 2.22, Ti138 2.28, Ti125 2.54, Ti122 2.60", "Si161": "H215 1.56, C162 1.89, C166 1.92, N171 1.93, N143 1.99", "N171": "C170 1.47, C172 1.47, Si161 1.93, Ti126 2.26", "H215": "Si161 1.56", "H216": "N143 1.03, Ti122 2.14"}, "bader_charges_e": {"Ti126": 1.9, "N143": -1.74, "Si161": 2.94, "N171": -1.36, "H215": -0.71, "H216": 0.28}, "work_function_eV": 2.83, "dipole_e_Å": -0.29, "other_bonds_since_the_reactants": "Ti122–H216 formed, and Ti86–N143 parted"}, {"state": "the path's end", "is": "a minimum", "energy_eV": 0.83, "lengths_Å": {"Si161–H215": 1.5, "H216–N143": 1.02, "H215–H216": 2.49, "Si161–N143": 3.26, "N171–Ti126": 2.57}, "bonded_neighbours_Å": {"Ti126": "N149 2.04, N106 2.06, N148 2.10, N144 2.13, N143 2.21, N171 2.57", "N143": "H216 1.02, Ti125 2.21, Ti126 2.21, Ti122 2.25, Ti138 2.25, Ti86 2.27", "Si161": "H215 1.50, N171 1.78, C166 1.86, C162 1.87", "N171": "C170 1.47, C172 1.48, Si161 1.78, Ti126 2.57", "H215": "Si161 1.50", "H216": "N143 1.02"}, "bader_charges_e": {"Ti126": 1.87, "N143": -1.67, "Si161": 2.96, "N171": -1.48, "H215": -0.72, "H216": 0.33}, "work_function_eV": 2.21, "dipole_e_Å": 0.31}, {"state": "the surface after the step", "is": "a minimum", "lengths_Å": {"H216–N143": 1.03}, "bonded_neighbours_Å": {"Ti126": "N106 1.99, N149 2.04, N144 2.11, N148 2.11, N143 2.24", "N143": "H216 1.03, Ti125 2.24, Ti138 2.24, Ti126 2.24, Ti122 2.24, Ti86 2.53", "H216": "N143 1.03"}, "bader_charges_e": {"Ti126": 1.82, "N143": -1.67, "H216": 0.32}, "work_function_eV": 2.52, "dipole_e_Å": 0.02}, {"state": "the leaving gas", "is": "a molecule of SiC₄H₁₃N", "lengths_Å": {"Si161–H215": 1.5}, "bonded_neighbours_Å": {"Si161": "H215 1.50, N171 1.73, C162 1.87, C166 1.87", "N171": "C172 1.45, C170 1.45, Si161 1.73", "H215": "Si161 1.50"}, "bader_charges_e": {"Si161": 2.98, "N171": -1.52, "H215": -0.73}, "homo_lumo_gap_eV": {"r²SCAN+rVV10": 4.97}}], "vibrations_at_its_top": {"method": "r²SCAN+rVV10, harmonic, with imaginary wavenumbers written as negative", "moving_atoms": "C4H14N2Si", "zero_point_energy_less_the_reactants_eV": 0.17, "wavenumbers_per_cm": [3190, 3088, 3088, 3078, 3074, 3069, 3051, 3010, 2997, 2989, 2982, 2942, 2910, 1757, 1508, 1496, 1484, 1477, 1467, 1453, 1451, 1434, 1428, 1400, 1266, 1246, 1238, 1193, 1163, 1125, 1093, 1048, 990, 922, 827, 812, 777, 761, 735, 662, 608, 589, 538, 494, 396, 373, 364, 328, 314, 290, 287, 279, 265, 244, 221, 204, 178, 145, 92, 73, 58, 42, -132]}, "positions_Å": {"the saddle": "N106 6.66 0.00 10.27; Ti122 2.54 1.41 12.25; Ti125 4.02 -1.46 12.24; Ti126 6.77 -0.01 12.42; Ti138 5.36 2.73 12.30; N143 4.84 0.72 13.25; N144 7.35 2.01 12.35; N148 6.02 -2.00 12.35; N149 8.70 -0.67 12.37; Si161 5.27 0.92 15.18; C162 5.61 2.78 15.32; H163 4.66 3.30 15.49; H164 6.25 2.97 16.18; H165 6.11 3.28 14.48; C166 5.38 0.37 17.02; H167 6.36 0.45 17.51; H168 5.02 -0.65 17.16; H169 4.69 1.02 17.56; C170 8.11 0.84 15.16; N171 6.94 0.10 14.67; C172 7.05 -1.27 15.19; H173 9.03 0.33 14.84; H174 8.11 1.86 14.77; H175 8.13 0.89 16.26; H176 7.94 -1.76 14.76; H177 6.17 -1.87 14.93; H178 7.18 -1.29 16.28; H215 3.73 0.74 15.29; H216 3.91 0.37 13.53", "the surface after the step": "Ti86 4.68 0.67 10.15; N106 6.67 0.00 10.24; Ti122 2.59 1.36 12.23; Ti125 3.99 -1.42 12.22; Ti126 6.76 -0.02 12.23; Ti138 5.37 2.75 12.23; N143 4.68 0.67 12.68; N144 7.34 2.00 12.40; N148 6.01 -1.98 12.36; N149 8.68 -0.66 12.40; H216 4.68 0.67 13.71"}, "notes_on_the_results": {"doubts": ["By the saddle, Ti86–N143 parted too. The energies include that.", "The program warned of the electronic state or energy of the saddle (density in vacuum).", "The program warned of the electronic state or energy of the path's end (density in vacuum)."]}}], "rates": {"about": "Rates are by transition-state theory, from each named method's energies on r²SCAN+rVV10's structures, with a value for each temperature. The spread is the range of the methods' logarithms. rev-vdW-DF2 and optB88-vdW are close kin, so their agreement shows little. Gases are ideal, with their translation, rigid rotation, symmetry number and spin. Calculated vibrations are r²SCAN+rVV10's harmonic ones, of the whole molecule and of the surface's light atoms that it engages. A small imaginary one counts as real, and any under 50 cm⁻¹ is raised to that. Every site is taken to cover 0.2 nm², to match the calculated one, to ignore its neighbours and to trap each molecule that strikes it while it's empty. Desorption follows from that by detailed balance. “At once” marks a constant over kT/h, about 10¹³ s⁻¹, where this theory fails and no spread is given. A reaction's rate is how fast an unreacted site is converted for good, if that were its only reaction. A layer's group that leaves as a molecule counts as lost only once it's in the gas. The rate includes the wait for a molecule, so it can't exceed the collisions, and methods that all reach that limit may still differ on the barrier. Tunnelling, other conformers and a weakly bound molecule's free gliding are left out, so the spread isn't the whole error. These are single steps on an ideal face, and not rates of growth.", "celsius": [150, 250, 350, 450], "gas_pressure_Pa": 10, "log10_collisions_with_a_site_per_second": [5.3, 5.2, 5.2, 5.1], "the_whole_molecule": {"vibrations": "calculated", "entropy_of_adsorption_J_per_mol_K_at_250_C_and_1_bar": -117, "desorption": {"log10_rate_constant_per_second": {"r²SCAN+rVV10": ["at once", "at once", "at once", "at once"], "rev-vdW-DF2": ["at once", "at once", "at once", "at once"], "optB88-vdW": ["at once", "at once", "at once", "at once"]}}, "log10_share_of_sites_taken_if_it_did_not_react": {"r²SCAN+rVV10": [-10.3, -10.2, -10.2, -10.2], "rev-vdW-DF2": [-10.9, -10.7, -10.6, -10.6], "optB88-vdW": [-10.8, -10.7, -10.6, -10.5], "spread": [0.6, 0.5, 0.4, 0.4]}}, "reactions": [{"equation": "C₄H₁₂NSi* + H₂ → C₄H₁₃NSi + H*", "vibrations": "calculated", "over_its_transition_state_from_the_bound_molecule": {"log10_prefactor_per_second_at_250_C": 13.2, "arrhenius_activation_energy_eV_at_250_C": {"r²SCAN+rVV10": 2.39, "rev-vdW-DF2": 2.27, "optB88-vdW": 2.27}, "log10_rate_constant_per_second": {"r²SCAN+rVV10": [-15.4, -9.9, -6.2, -3.5], "rev-vdW-DF2": [-13.8, -8.7, -5.2, -2.6], "optB88-vdW": [-13.9, -8.7, -5.2, -2.7], "spread": [1.6, 1.2, 1.0, 0.9]}}, "log10_reverse_rate_constant_per_second": {"r²SCAN+rVV10": [-5.2, -1.9, 0.3, 1.9], "rev-vdW-DF2": [-4.2, -1.1, 1.0, 2.5], "optB88-vdW": [-4.4, -1.3, 0.9, 2.4], "spread": [1.0, 0.8, 0.7, 0.6]}, "desorption_of_its_by_product": {"log10_prefactor_per_second_at_250_C": 18.9, "arrhenius_activation_energy_eV_at_250_C": {"r²SCAN+rVV10": 1.15, "rev-vdW-DF2": 0.92, "optB88-vdW": 1.12}, "log10_rate_constant_per_second": {"r²SCAN+rVV10": [5.1, 7.8, 9.5, 10.8], "rev-vdW-DF2": [7.9, 10.0, 11.4, 12.4], "optB88-vdW": [5.5, 8.1, 9.8, 11.0], "spread": [2.8, 2.2, 1.9, 1.6]}}, "log10_chance_that_a_colliding_molecule_reacts_before_it_leaves": {"r²SCAN+rVV10": [-30.9, -25.4, -21.6, -18.9], "rev-vdW-DF2": [-30.0, -24.6, -21.0, -18.3], "optB88-vdW": [-30.0, -24.6, -21.0, -18.3], "spread": [0.9, 0.8, 0.6, 0.6]}, "log10_rate_per_site_per_second": {"r²SCAN+rVV10": [-25.6, -20.1, -16.4, -13.7], "rev-vdW-DF2": [-24.7, -19.4, -15.8, -13.2], "optB88-vdW": [-24.7, -19.4, -15.8, -13.2], "spread": [0.9, 0.7, 0.6, 0.5]}}]}, "run_times": ["r²SCAN+rVV10 relaxation, with the learned potential PET-MAD choosing the steps, 5 runs (197 to 216 atoms): 247 to 554 s each on 16 vCPUs (AMD EPYC).", "r²SCAN+rVV10 single point, with a search for lower electronic states, 8 runs (197 to 216 atoms): 958 to 1,443 s each on 16 vCPUs (AMD EPYC, Intel Xeon).", "r²SCAN+rVV10 relaxation of a molecule in the DFT code, with the learned potential PET-MAD choosing the steps, 2 runs (2 to 19 atoms): 15 to 138 s each on 8 vCPUs (AMD EPYC, Intel Xeon).", "r²SCAN+rVV10 single point of a molecule in the DFT code, with a search for lower electronic states, 2 runs (2 to 19 atoms): 15 to 56 s each on 8 vCPUs (AMD EPYC, Intel Xeon).", "search for the step's paths with the learned potential PET-MAD and D3(BJ) (216 atoms): 5,804 s on 32 vCPUs (AMD EPYC).", "r²SCAN+rVV10 search for saddles and their ends in the DFT code, with the learned potential PET-MAD choosing the steps (216 atoms): 7,330 s on 16 vCPUs (AMD EPYC).", "anneals by molecular dynamics, and relaxations with a learned potential, and not DFT (197 atoms): 59 s on one shared H100.", "rev-vdW-DF2 single point of a molecule in the DFT code, with a search for lower electronic states, 2 runs (2 to 19 atoms): 9 to 48 s each on 8 vCPUs (AMD EPYC, Intel Xeon).", "optB88-vdW single point of a molecule in the DFT code, with a search for lower electronic states, 2 runs (2 to 19 atoms): 10 to 36 s each on 8 vCPUs (AMD EPYC, Intel Xeon).", "RPBE single point of a molecule in the DFT code, with a search for lower electronic states, 2 runs (2 to 19 atoms): 5 to 21 s each on 8 vCPUs (AMD EPYC, Intel Xeon).", "rev-vdW-DF2 single point, with a search for lower electronic states (214 atoms): 385 s on 16 vCPUs (AMD EPYC).", "optB88-vdW single point, with a search for lower electronic states (214 atoms): 539 s on 16 vCPUs (AMD EPYC).", "RPBE single point, with a search for lower electronic states (214 atoms): 581 s on 16 vCPUs (AMD EPYC).", "rev-vdW-DF2 single points on 4 structures in the DFT code, with a search for lower electronic states (216 atoms): 1,722 s on 16 vCPUs (AMD EPYC).", "optB88-vdW single points on 4 structures in the DFT code, with a search for lower electronic states (216 atoms): 1,762 s on 16 vCPUs (AMD EPYC).", "RPBE single points on 4 structures in the DFT code, with a search for lower electronic states (216 atoms): 1,524 s on 16 vCPUs (AMD EPYC).", "r²SCAN+rVV10 force constants by finite differences in the DFT code, 9 runs (197 to 216 atoms): 527 to 4,039 s each on 16 vCPUs (AMD EPYC).", "r²SCAN+rVV10 force constants by finite differences in the DFT code, 2 runs (2 to 19 atoms): 29 to 571 s each on 8 vCPUs (AMD EPYC)."]}